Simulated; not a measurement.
{"formula": "YIr2", "space_group": "Fd-3m", "property": "relaxed structure and ground state", "method": {"name": "r²SCAN+D3", "program": "dft", "in_general": "The crystal is relaxed with density functional theory in a plane-wave PAW code, using r²SCAN+D3, with spin. That is r²SCAN, a meta-GGA functional, with the D3(BJ) correction for dispersion forces. DFT starts from a learned potential's guess (PET-MAD or PET-OMat) where that lies near the starting structure, and from the starting structure too where the guess goes far. A few collinear magnetic orders are tried wherever a moment survives, and the relaxation keeps the starting symmetry unless such an order lowers it. All this is at 0 K, for perfectly ordered crystals, without zero-point energy, spin–orbit coupling or a Hubbard U. D3 adds an attraction between pairs of atoms, whose strength goes by their elements and their numbers of neighbours. It is used with Becke–Johnson damping and without its three-body term. D4 has one, but its pair terms differ too, since they depend on charges and have other fitted numbers. In the binding between layers, chains or molecules, that difference outweighed the triples in about half of 38 crystals that we compared. For some elements the pairs' strength can change abruptly with the number of neighbours, which put steps of up to 75 meV per atom in the energies of their measured crystals as we scaled the cells. Such steps turned up with Cr, Mn, Fe, Co, Ni, Ge, Mo, Tc, Ru, Pd, In, Sn, W, Re, Tl and Pb, though seldom with some of them."}, "values": {"volume_Å3_per_atom": 17.64, "density_g_per_cm3": 14.85, "formation_energy_eV_per_atom": -0.871, "band_gap_eV": 0.0, "magnetic_order": "none"}, "structure": {"origin_choice": 2, "cell": {"a": 7.509}, "sites": [["Y", "8a", 0.125, 0.125, 0.125], ["Ir", "16d", 0.5, 0.5, 0.5]], "relaxed_in": "r²SCAN+D3", "starting_structure": "a measured one from the Crystallography Open Database", "before_relaxation": {"space_group": "Fd-3m", "origin_choice": 2, "cell": {"a": 7.5}, "sites": [["Y", "8a", 0.125, 0.125, 0.125], ["Ir", "16d", 0.5, 0.5, 0.5]]}}, "measured": ["Measured at an unlisted temperature: a = 7.500 Å (Compton and Matthias, Acta Crystallographica 12, 651, 1959; COD 2310885). The relaxed volume is 0.4% larger."], "notes_on_the_results": {"notes": ["Relaxed YIr₂: space group Fd-3m, 6 atoms in the primitive cell, 17.64 Å³ per atom, 14.85 g/cm³", "Neighbours: Y has 12 Ir at 3.11 Å and 4 Y at 3.25 Å. Ir has 6 Ir at 2.65 Å and 6 Y at 3.11 Å [icosahedron].", "Formation energy: −0.871 eV per atom, from hcp Y (space group P6_3/mmc, ferromagnetic in r²SCAN+D3, unlike the real metal; the moments lower it by about 40 meV per atom) and fcc Ir (space group Fm-3m).", "Magnetism: no moments. No lower state came from starting with parallel spins.", "Band gap (r²SCAN+D3): none, so it is a metal. The density of states at the Fermi level, averaged over about 0.1 eV, is 0.52 per eV per atom."]}, "run_times": {"this_calculation": ["r²SCAN+D3 single point, 5 runs (6 atoms): from 6 s (5×5×5 k-mesh, spin-polarised) to 9 s (7×7×7 k-mesh, spin-polarised, light settings) on 4 vCPUs (AMD EPYC), summing to 38 s.", "r²SCAN+D3 relaxation (6 atoms, 7×7×7 k-mesh, 5 steps): 8 s on 4 vCPUs (AMD EPYC).", "r²SCAN+D3 single point with band energies (6 atoms, 432 k-points, bands at 83 k-points): 9 s on 4 vCPUs (AMD EPYC).", "s-dftd3, D3 dispersion energies at several volumes (6 atoms): 2 s on 4 vCPUs (AMD EPYC).", "Together these used 3.8 vCPU-minutes."]}}